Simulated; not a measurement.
{"formula": "Li3BiZn2O6", "space_group": "C2/m", "property": "spin–orbit splittings at the band edges", "method": {"name": "r²SCAN with spin–orbit coupling", "program": "dft", "known_error": "In our tests on 11 semiconductors with no atom heavier than tellurium, r²SCAN's split-off energies were typically 5% under the measured ones (in Carrier and Wei, arXiv:cond-mat/0403409), while its gaps are usually too narrow, and its spin splittings have had only one test against measurement (Sakano et al., arXiv:1205.3005)."}, "notes": ["The bands, and so the gap, were made self-consistent with spin–orbit coupling, with no atom moved.", "The crystal has an inversion, which with time reversal keeps every level twofold, so no band's spins are split.", "Coordinates of k are in the reciprocal axes of the conventional cell.", "The remaining notes are on the crystal's structure and ground state.", "The gap of an oxide of Zn, Cd, In or tetravalent Sn in r²SCAN is often half the real one."], "values": {"r²SCAN_gap_without_the_coupling_eV": 1.97, "r²SCAN_gap_with_the_coupling_eV": 2.0, "valence_top_at": "near k = (0.4, 0, 0.35)", "conduction_bottom_at": "Γ", "valence_spin_splitting_meV": 0, "valence_spin_splitting_coefficient_α_eV_Å": 0, "conduction_spin_splitting_meV": 0, "conduction_spin_splitting_coefficient_α_eV_Å": 0}, "structure": {"cell": {"a": 5.317, "b": 9.213, "c": 5.226, "beta": 109.61}, "sites": [["Li", "2a", 0, 0, 0], ["Li", "4g", 0, 0.3213, 0], ["Bi", "2d", 0, 0.5, 0.5], ["Zn", "4h", 0, 0.1662, 0.5], ["O", "4i", 0.2487, 0, 0.7348], ["O", "8j", 0.2425, 0.3354, 0.7395]], "relaxed_in": "r²SCAN", "starting_structure": "a calculated one, made by putting other elements into a structure from the Materials Project or the Crystallography Open Database and relaxing it with the learned potential PET-OMat"}, "ground_state": {"method": "r²SCAN", "program": "dft", "energy_above_hull_meV_per_atom": 18, "magnetic_order": "none"}, "notes_on_the_results": {"notes": ["Without the coupling, neither edge is a threefold level that lies clear of the other bands, so no split-off energy is given."]}, "run_times": {"this_property": ["r²SCAN+SOC single point with band energies (12 atoms, 80 k-points, with a search for the band edges over many further k-points): 26 s on 16 vCPUs (Intel Xeon)."]}}